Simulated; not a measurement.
{"formula": "CaRh2Ga5", "space_group": "Immm", "property": "Bader charges", "method": {"name": "r²SCAN, with Bader's analysis of the density", "program": "our DFT code", "known_error": "In our tests on over 100 crystals, our DFT code's and VASP's mean charges of an element differed by 0.01 e in the median, and by about 0.3 e at most, in perchlorates, where our DFT code's match a calculation with all the electrons."}, "notes": ["A Bader charge is not an oxidation state: in a salt it's usually smaller, and in an alloy it also counts how the atoms share the space.", "Our own script averages the atoms' charges, and gives any maximum of the density on a bond between two like atoms of a non-metal or metalloid to those atoms.", "Electrons between the atoms, as in an electride, count as an atom's unless the density has a maximum there."], "values": {"mean_charges_e": {"Ca": 1.41, "Rh": -1.1, "Ga": 0.16}, "mean_basin_volumes_Å3": {"Ca": 14.4, "Rh": 21.5, "Ga": 16.8}}, "structure": {"cell": {"a": 3.869, "b": 7.141, "c": 10.226}, "sites": [["Ca", "2a", 0, 0, 0], ["Rh", "4j", 0.5, 0, 0.2649], ["Ga", "2d", 0.5, 0, 0.5], ["Ga", "8l", 0, 0.2001, 0.3553]], "relaxed_in": "r²SCAN", "starting_structure": "a calculated one from the Alexandria database"}, "ground_state": {"method": "r²SCAN", "program": "our DFT code", "energy_above_hull_meV_per_atom": 80, "magnetic_order": "none"}, "run_times": {"this_property": ["Our DFT code, r²SCAN single point with Bader charges (8 atoms, 640 k-points): 21 s on 4 vCPUs (AMD EPYC)."]}}